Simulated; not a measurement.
{"formula": "RbInS2", "space_group": "C2/c", "property": "an insulator's quasiparticle gap, with spin–orbit coupling", "method": {"name": "G₀W₀ with spin–orbit coupling, starting from the crystal as relaxed in r²SCAN+rVV10", "program": "dft", "run_in": "G₀W₀ with spin–orbit coupling", "as_run": ["G₀W₀ from r²SCAN, by the DFT code, on the structure that r²SCAN+rVV10 relaxed in the DFT code, with the screening's full dependence on frequency and without phonons. Each band edge is then moved as spin–orbit coupling moves it in r²SCAN."], "by_quantity": ["band gap, least direct gap: G₀W₀ from r²SCAN, plus r²SCAN's shift by spin–orbit coupling"], "in_general": "One step of many-body perturbation theory corrects the band edges, usually r²SCAN's. With elements beyond Ni, each then moves as spin–orbit coupling moves it in r²SCAN. Excitons and phonons are left out. On 23 heavy-atom crystals it missed measured gaps by 0.2 eV on average and 0.9 at worst, mostly too wide. Beyond those, CsF's was 0.8 too narrow. Copper's filled d levels make gaps about 1 eV too narrow, probably partly because our basis is incomplete. The DFT code calculates the quasiparticle levels, and r²SCAN's with and without the coupling. Our own scripts extrapolate the first in plane waves and k-points, interpolate them onto the crystal's denser bands, and add the coupling's effect.", "caveats": ["No parameter was fitted to measurement, but r²SCAN is G₀W₀'s usual start here because it came nearest to measured gaps in tests, which may have included this crystal."]}, "notes": ["G₀W₀ from r²SCAN, by the DFT code, on the structure that r²SCAN+rVV10 relaxed in the DFT code, with the screening's full dependence on frequency and without phonons. Each band edge is then moved as spin–orbit coupling moves it in r²SCAN."], "structure": {"cell": {"a": 11.079, "b": 11.079, "c": 15.595, "beta": 100.26}, "sites": [["Rb", "8f", 0.035, 0.1876, 0.3874], ["Rb", "8f", 0.2156, 0.4384, 0.1133], ["In", "8f", 0.1017, 0.1882, 0.6594], ["In", "8f", 0.1469, 0.4367, 0.8408], ["S", "4e", 0, 0.428, 0.25], ["S", "4e", 0, 0.9471, 0.25], ["S", "8f", 0.0467, 0.3129, 0.9391], ["S", "8f", 0.2031, 0.0627, 0.5623], ["S", "8f", 0.2404, 0.1878, 0.2495]], "relaxed_in": "r²SCAN+rVV10", "starting_structure": "a measured one from the Crystallography Open Database"}, "values": {"band_gap_by_G₀W₀_plus_r²SCAN's_shift_by_spin–orbit_coupling_in_eV": 3.93, "least_direct_gap_by_G₀W₀_plus_r²SCAN's_shift_by_spin–orbit_coupling_in_eV": 3.93, "excess_of_the_least_direct_gap_over_the_band_gap_by_G₀W₀_plus_r²SCAN's_shift_by_spin–orbit_coupling_in_eV": 0}, "notes_on_the_results": {"notes": ["Band gap in G₀W₀, with spin–orbit coupling: 3.93 eV, direct, at Γ. Other k-points, in another valley or along a flat band, lie so near an edge in energy that whether the gap is direct is too close to tell. Without the coupling the band gap is 3.95 eV. The steps and the error that follow are of that gap.", "In r²SCAN without rVV10, G₀W₀'s two edge states lie 2.74 eV apart. With bare exact exchange in place of r²SCAN's exchange and correlation they would lie 9.2 eV apart, so screening takes back 5.3 eV. The quasiparticles' weights Z are 0.77 at the top and 0.81 at the bottom.", "Convergence: 9 k-points, with the screening and the empty bands cut off at 100 eV, give an unconverged 3.86 eV. Extrapolating the mesh, from 4 and 9 points, changes that by 0.00 eV. Extrapolating the basis, by runs with harder PAW files and cutoffs of up to 260 eV on a coarser mesh, and by a remainder that is fitted to higher cutoffs in small cells, changes it by +0.09 eV. The numerical error is about ±0.05 eV, mostly from the basis."], "on_the_method": {"caveats": ["The numerical error is about ±0.05 eV, mostly from the basis."], "uncertainty_of_the_calculation": {"band gap": "0.05 eV"}}}, "run_times": {"this_calculation": ["G₀W₀@r²SCAN quasiparticle energies with their ground state, 2 runs (32 atoms): 36 s (1 k-point, 2,469 bands, 105 eV screening cutoff) and 1.8 min (4 k-points, 2,274 bands, 100 eV screening cutoff) on 16 vCPUs (AMD EPYC).", "G₀W₀@r²SCAN quasiparticle energies with their ground state, 3 runs (32 atoms): from 71 s (9 k-points, 2,274 bands, 100 eV screening cutoff) to 7.1 min (1 k-point, 9,133 bands, 260 eV screening cutoff) on 60 vCPUs (AMD EPYC), summing to 10 min.", "G₀W₀@r²SCAN quasiparticle energies with their ground state (32 atoms, 1 k-point, 2,274 bands, 100 eV screening cutoff): 36 s on 4 vCPUs (AMD EPYC).", "r²SCAN+rVV10 single point with band energies, 2 runs (32 atoms, 12 k-points): 33 s (bands at 1 k-point) and 36 s (bands at 3 k-points) on 16 vCPUs (Intel Xeon).", "r²SCAN single point (32 atoms, 12 k-points): 11 s on 4 vCPUs (AMD EPYC).", "r²SCAN single point (32 atoms, 48 k-points): 54 s on 16 vCPUs (Intel Xeon).", "r²SCAN single point with band energies, 5 runs (32 atoms, 12 k-points): from 7 s (bands at 6 k-points) to 14 s (bands at 8 k-points) on 16 vCPUs, summing to 54 s.", "r²SCAN single point with band energies (32 atoms, 12 k-points, bands at 1 k-point): 15 s on 4 vCPUs (AMD EPYC).", "r²SCAN+SOC single point with band energies (32 atoms, 12 k-points, with a search for the band edges over many further k-points): 58 s on 16 vCPUs (Intel Xeon).", "Together these used 12 vCPU-hours."]}}